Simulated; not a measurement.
{"formula": "V3B4", "space_group": "Immm", "property": "surface energy and work function", "of": {"face": "(0 0 1)", "termination": "V, with B at 0.67 Å beneath it as cut"}, "method": {"name": "r²SCAN on a slab", "program": "dft", "known_error": "In our r²SCAN tests, work functions were 0.2 eV too low on average and up to 0.7 (37 faces of 16 crystals), and five elements' mean surface energies within 21% of measurement; compounds' are untested."}, "notes": ["The surface stress is rough: in our test on one face of a metal, it went from 0.8 to 1.9 N/m with the mesh and the thickness.", "The cut breaks 44.6 V–V (2.68 Å) and 22.3 V–B (2.31 Å) bonds per nm², for the two new faces together.", "The slab is bare and stoichiometric. A learned potential (PET-OMat) chose its cut and starting positions, from which r²SCAN relaxed it. A reconstruction may have been missed, and no other thickness was tried."], "values": {"surface_energy_J_per_m2": 3.8, "work_function_eV": 3.93, "tensile_surface_stress_averaged_over_directions_N_per_m": 2.2, "outer_atoms_move_out_from_slab_middle_A": {"V": -0.08}}, "structure": {"cell": {"a": 2.967, "b": 3.025, "c": 13.155}, "sites": [["V", "2a", 0, 0, 0], ["V", "4j", 0.5, 0, 0.1875], ["B", "4i", 0, 0, 0.4344], ["B", "4j", 0.5, 0, 0.3633]], "relaxed_in": "r²SCAN", "starting_structure": "a calculated one from the Materials Project", "slab": {"atoms": 14, "thickness_A": 13.2, "surface_cell": {"a": 2.97, "b": 3.03, "gamma": 90.0}}}, "ground_state": {"method": "r²SCAN", "program": "dft", "energy_above_hull_meV_per_atom": 0, "magnetic_order": "none"}, "run_times": {"this_property": ["The learned potential PET-OMat, first guess at the structure, which DFT may not use (7 atoms): 7 s on 4 vCPUs (AMD EPYC).", "The learned potential PET-OMat, screening and relaxations of candidate slabs, 3 runs (at most 112 atoms): from 29 s (1 face) to 2.4 min (14 faces) on 16 vCPUs (AMD EPYC), summing to 3.8 min.", "r²SCAN relaxation in a fixed cell, 4 runs (cell with vacuum): from 12 s (14 atoms, 156 k-points, 4 steps) to 2.2 min (56 atoms, 39 k-points, 6 steps) on 16 vCPUs (AMD EPYC), summing to 5.7 min.", "r²SCAN single point, 7 runs: from 10 s (7 atoms, 3,344 k-points) to 91 s (28 atoms, 152 k-points, cell with vacuum) on 16 vCPUs, summing to 5.2 min.", "r²SCAN single point (7 atoms, 3,432 k-points): 49 s on 4 vCPUs (AMD EPYC).", "Together these used 4.0 vCPU-hours.", "These runs were for 4 cuts of its faces together."]}}